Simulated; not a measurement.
{"material": "amorphous SiO₂/largely crystalline HfO₂ with an oxide layer of 50% Sr and 50% Zr", "family": "dipole layers between amorphous silica and largely crystalline hafnia", "design": {"dopant": "Zr", "codopant": "Sr", "share": 50}, "added_cations_1e14_per_cm2": {"Sr": 3.63, "Zr": 3.63}, "method": "Learned potentials made this structure. NEP89 quenched the two films, and PET-MAD relaxed them, and then, with every mass set to 25 u, melted the middle of the stack at 5000 K, held it at 3200 K for 4.5 ps, cooled it to 1400 K in 9 ps and then to 100 K, and relaxed it. r²SCAN at 500 eV (PAW, Γ point, dipole correction) then relaxed it for up to 12 steps, towards 0.12 eV/Å. Atoms tagged 0 stayed where the potentials put them, and those tagged 2 moved as one body. The undoped stacks' and crystalline oxides' values were calculated beforehand in the DFT code, with the same PAW files. A threshold shift is the vacuum step of a blank, which is the same stack with a layer of HfO₂, less this stack's.", "check_against_measurements": "This method missed its check: for six elements, differences between mean shifts were 0.32 V off, where 0.25 was allowed and predicting no change gives 0.44. That supports a large change's direction, and not its size. The other quantities are unchecked. Measured with Sr alone, in other stacks: the most negative of five caps of unknown dose (Kirsch et al., Applied Physics Letters, 2008), whose shifts were 0.25 to 0.6 V in size (Sivasubramani et al., VLSI Symposium 2007). No measured shift was compared for Zr.", "limits": "There is no silicon channel, gate metal or fixed charge, and the layer was put at the interface by hand. The potentials have no explicit long-range electrostatics. PET-MAD's energies favour large dipoles more than r²SCAN's do, so it probably exaggerates differences between layers. The slab's free faces can set its gap. The melt's height is fixed by an assumed volume for each oxide, which the added thickness mostly repeats.", "note": "This is one small glass. Its step scatters from glass to glass by 0.6 to 1.2 V, depending on the layer, so only the mean of many is a prediction. A state's shares are as the DFT code divides it among the atoms, and another division would give other shares.", "zero_of_the_shifts": "The blank only adds HfO₂ to HfO₂, which should shift nothing, yet its vacuum step lies 0.26 ± 0.05 V from that of the stack with no layer, for an unknown cause. So the zero of these shifts is unsure by about that much, and those from the blank were mostly more negative than the measured ones.", "threshold_shift_of_all_cells_V": {"mean": -0.602, "standard_error": 0.078, "cells": 128, "mean_from_the_stack_with_no_layer": -0.338}, "r2SCAN": {"vacuum_step_hafnia_less_silica_eV": -0.584, "slab_gap_eV": 3.871, "highest_filled_state_shares": {"Si": 0.01, "O": 0.93, "Hf": 0.04, "Sr": 0.02, "Zr": 0.0}, "lowest_empty_state_shares": {"Si": 0.04, "O": 0.38, "Hf": 0.01, "Sr": 0.05, "Zr": 0.51}, "threshold_shift_V": -1.11, "largest_force_left_eV_per_angstrom": 0.138, "dopants": {"Sr": {"effective_coordination_number": 5.32, "oxygen_bond_angstrom": 2.499, "share_of_its_oxygens_on_Si": 0.48, "share_of_its_oxygens_on_Hf": 0.48}, "Zr": {"effective_coordination_number": 4.78, "oxygen_bond_angstrom": 2.05, "share_of_its_oxygens_on_Si": 0.5, "share_of_its_oxygens_on_Hf": 0.31}}, "Si_O_Si_bridges": 42, "oxygens_on_one_Si": 12, "O_O_bonds": 0}, "structure_from_the_learned_potentials": {"cell_angstrom": [10.5, 10.5, 29.0], "elements": "Si O O O O O Si O O O O O Si Si O Si O O O Si O O O Si O Si Si Si O O Si Si O Si Si Si O O O Si Si O Si O O Si O O O O O Si O Si O O O O Si O Si O Si O O O O O O O O O O O O O O O Hf Hf O O O O O Hf Hf Hf Hf O O O O O O O Hf O Hf Hf O Hf O Hf Hf O O O O O Hf O O O O O O Hf O O O Hf O O Hf Hf O Hf O O Hf O Hf Hf O Hf O O O O O O Hf Hf O Sr O O Zr O Zr O Sr O O Zr O Sr O Zr O O O Sr", "tags": "11011111001111111000010010000111011000100000100000101010101000101110011111122212122121211121221121222221222111211212211212111112221221221112221111111111111111111111", "positions_angstrom": [[10.389, 2.843, 11.299], [9.53, 7.516, 14.948], [5.498, 1.942, 7.677], [5.726, 7.68, 11.557], [9.998, 4.294, 10.735], [3.692, 8.045, 9.783], [2.638, 6.861, 9.341], [1.703, 1.992, 13.985], [8.62, 5.064, 6.577], [3.021, 6.167, 7.884], [3.709, 1.648, 12.345], [9.784, 1.915, 15.423], [5.059, 8.608, 10.436], [6.145, 3.592, 11.586], [4.18, 6.282, 12.899], [8.878, 2.303, 14.143], [5.088, 8.445, 14.168], [2.45, 4.68, 5.674], [6.457, 4.384, 7.906], [3.416, 8.642, 6.138], [3.221, 0.674, 7.317], [8.379, 5.8, 9.064], [1.993, 8.897, 6.934], [6.089, 3.212, 6.855], [8.654, 3.89, 14.401], [8.752, 9.887, 7.199], [2.376, 6.126, 6.369], [6.188, 8.374, 7.689], [5.011, 3.895, 5.851], [3.77, 1.523, 9.756], [3.627, 5.188, 11.813], [4.578, 1.171, 11.102], [9.232, 0.253, 5.9], [8.623, 5.182, 10.548], [0.431, 8.341, 14.454], [0.744, 7.982, 7.461], [3.233, 3.182, 7.67], [9.786, 8.64, 7.372], [1.176, 7.545, 9.005], [7.53, 5.58, 7.693], [8.826, 3.444, 6.478], [0.48, 1.343, 7.517], [0.002, 1.269, 5.958], [3.533, 9.895, 5.108], [2.7, 5.836, 10.616], [3.462, 3.5, 6.07], [7.404, 2.807, 6.007], [4.726, 8.61, 7.072], [8.807, 0.345, 8.519], [3.287, 2.171, 5.164], [5.03, 0.835, 15.11], [3.953, 1.818, 8.219], [1.457, 2.63, 11.43], [2.821, 0.724, 5.711], [2.867, 4.164, 12.812], [9.991, 2.781, 5.551], [7.45, 4.085, 10.784], [9.069, 2.975, 8.02], [5.477, 7.29, 13.125], [6.768, 6.92, 7.271], [9.789, 1.638, 8.578], [0.836, 6.633, 6.531], [2.435, 2.59, 12.73], [7.237, 9.408, 7.025], [4.931, 10.094, 11.097], [9.983, 1.723, 10.164], [8.453, 7.268, 18.398], [3.229, 7.18, 5.457], [1.272, 0.677, 5.197], [8.698, 6.373, 11.596], [6.279, 3.659, 13.138], [6.182, 8.693, 9.268], [0.78, 5.508, 20.03], [8.81, 5.379, 20.243], [8.927, 1.958, 20.135], [9.991, 5.416, 23.843], [1.934, 5.421, 23.882], [7.502, 3.673, 22.074], [2.454, 1.878, 18.562], [0.786, 0.166, 23.463], [0.788, 9.712, 15.292], [10.028, 3.665, 21.886], [1.935, 8.915, 23.882], [7.106, 9.391, 16.411], [4.736, 5.427, 23.824], [10.275, 0.198, 19.698], [3.366, 8.92, 22.348], [10.371, 3.635, 19.825], [2.084, 5.515, 18.35], [3.578, 8.907, 20.271], [4.737, 1.927, 23.826], [7.541, 5.495, 16.525], [10.028, 7.167, 21.886], [4.777, 7.172, 21.865], [0.741, 8.94, 19.604], [3.678, 0.218, 18.19], [8.619, 5.423, 22.37], [3.54, 6.997, 17.994], [8.618, 1.923, 22.37], [0.786, 7.168, 23.464], [7.504, 7.175, 22.074], [6.027, 0.175, 23.458], [4.736, 8.924, 23.822], [1.046, 1.131, 15.708], [0.788, 3.667, 23.465], [2.248, 0.167, 22.064], [4.776, 3.67, 21.869], [0.966, 0.657, 17.773], [0.618, 6.85, 17.918], [6.79, 3.419, 19.2], [6.028, 3.674, 23.457], [6.797, 2.668, 16.511], [5.928, 5.73, 19.338], [7.176, 5.425, 23.887], [3.894, 1.926, 20.221], [2.25, 3.67, 22.067], [9.991, 8.923, 23.842], [7.638, 9.184, 18.355], [6.524, 0.631, 18.841], [1.938, 1.916, 23.882], [5.908, 8.672, 19.25], [6.028, 7.175, 23.454], [4.126, 3.291, 18.095], [7.733, 1.172, 13.946], [4.575, 7.207, 19.686], [7.704, 5.297, 18.521], [8.952, 0.243, 18.099], [3.368, 1.92, 22.35], [7.179, 1.926, 23.892], [7.5, 0.176, 22.076], [4.962, 3.835, 19.784], [7.176, 8.926, 23.888], [3.366, 5.422, 22.35], [4.835, 10.489, 19.719], [2.248, 7.17, 22.063], [8.618, 8.926, 22.368], [8.759, 9.073, 20.214], [1.021, 1.776, 20.11], [3.545, 5.363, 20.165], [4.775, 0.173, 21.869], [9.996, 1.917, 23.838], [10.026, 0.163, 21.883], [10.125, 7.232, 19.69], [7.869, 2.035, 18.177], [10.359, 8.663, 12.941], [3.559, 6.297, 15.386], [6.008, 1.974, 11.113], [1.614, 7.341, 14.735], [6.428, 10.053, 14.735], [4.828, 4.399, 11.044], [4.689, 2.453, 16.231], [1.398, 3.598, 18.502], [2.007, 8.895, 17.532], [4.851, 4.192, 15.348], [6.735, 6.437, 13.757], [6.804, 4.522, 14.972], [2.687, 2.003, 16.45], [10.238, 5.392, 15.98], [9.574, 2.277, 12.591], [8.61, 7.609, 13.152], [9.155, 3.767, 18.116], [7.463, 9.18, 13.037], [2.017, 5.039, 16.486], [8.077, 0.459, 11.584]]}, "structure_after_r2SCAN": {"cell_angstrom": [10.5, 10.5, 29.0], "elements": "Si O O O O O Si O O O O O Si Si O Si O O O Si O O O Si O Si Si Si O O Si Si O Si Si Si O O O Si Si O Si O O Si O O O O O Si O Si O O O O Si O Si O Si O O O O O O O O O O O O O O O Hf Hf O O O O O Hf Hf Hf Hf O O O O O O O Hf O Hf Hf O Hf O Hf Hf O O O O O Hf O O O O O O Hf O O O Hf O O Hf Hf O Hf O O Hf O Hf Hf O Hf O O O O O O Hf Hf O Sr O O Zr O Zr O Sr O O Zr O Sr O Zr O O O Sr", "tags": "11011111001111111000010010000111011000100000100000101010101000101110011111122212122121211121221121222221222111211212211212111112221221221112221111111111111111111111", "positions_angstrom": [[10.315, 2.922, 11.276], [9.688, 7.44, 14.788], [5.498, 1.942, 7.677], [5.662, 7.699, 11.532], [9.925, 4.374, 10.726], [3.658, 8.054, 9.754], [2.612, 6.863, 9.34], [1.59, 1.916, 13.879], [8.62, 5.064, 6.577], [3.021, 6.167, 7.884], [3.643, 1.648, 12.306], [9.641, 2.166, 15.336], [5.016, 8.635, 10.412], [6.045, 3.621, 11.606], [4.097, 6.305, 12.867], [8.675, 2.47, 14.07], [4.901, 8.54, 14.1], [2.45, 4.68, 5.674], [6.457, 4.384, 7.906], [3.416, 8.642, 6.138], [3.221, 0.674, 7.317], [8.334, 5.828, 9.081], [1.993, 8.897, 6.934], [6.089, 3.212, 6.855], [8.366, 4.035, 14.326], [8.752, 9.887, 7.199], [2.376, 6.126, 6.369], [6.188, 8.374, 7.689], [5.011, 3.895, 5.851], [3.75, 1.538, 9.747], [3.552, 5.193, 11.804], [4.57, 1.196, 11.092], [9.232, 0.253, 5.9], [8.553, 5.273, 10.594], [0.379, 8.542, 14.239], [0.744, 7.982, 7.461], [3.233, 3.182, 7.67], [9.786, 8.64, 7.372], [1.154, 7.545, 8.999], [7.53, 5.58, 7.693], [8.826, 3.444, 6.478], [0.48, 1.343, 7.517], [0.002, 1.269, 5.958], [3.533, 9.895, 5.108], [2.626, 5.841, 10.605], [3.462, 3.5, 6.07], [7.404, 2.807, 6.007], [4.726, 8.61, 7.072], [8.807, 0.345, 8.519], [3.287, 2.171, 5.164], [4.747, 1.01, 15.118], [3.953, 1.818, 8.219], [1.383, 2.685, 11.387], [2.821, 0.724, 5.711], [2.794, 4.158, 12.8], [9.991, 2.781, 5.551], [7.37, 4.216, 10.909], [9.069, 2.975, 8.02], [5.344, 7.368, 13.095], [6.768, 6.92, 7.271], [9.789, 1.638, 8.578], [0.836, 6.633, 6.531], [2.368, 2.584, 12.679], [7.237, 9.408, 7.025], [4.871, 10.112, 11.068], [9.951, 1.764, 10.163], [8.062, 7.618, 18.353], [3.229, 7.18, 5.457], [1.272, 0.677, 5.197], [8.663, 6.504, 11.604], [6.017, 3.694, 13.17], [6.157, 8.694, 9.261], [0.416, 5.868, 19.982], [8.428, 5.742, 20.17], [8.527, 2.331, 20.088], [9.587, 5.803, 23.779], [1.53, 5.809, 23.818], [7.098, 4.061, 22.01], [2.043, 2.306, 18.498], [0.382, 0.553, 23.399], [0.599, 9.794, 15.314], [9.624, 4.052, 21.822], [1.531, 9.302, 23.818], [6.805, 9.601, 16.35], [4.331, 5.815, 23.76], [9.896, 0.567, 19.663], [2.962, 9.308, 22.284], [9.983, 4.029, 19.776], [1.728, 5.905, 18.278], [3.178, 9.315, 20.151], [4.333, 2.314, 23.762], [7.208, 5.718, 16.453], [9.624, 7.555, 21.822], [4.372, 7.56, 21.802], [0.346, 9.313, 19.635], [3.433, 0.742, 18.042], [8.215, 5.81, 22.306], [3.217, 7.352, 17.937], [8.214, 2.311, 22.306], [0.382, 7.555, 23.401], [7.1, 7.562, 22.011], [5.622, 0.563, 23.394], [4.331, 9.312, 23.758], [0.823, 1.261, 15.631], [0.383, 4.054, 23.401], [1.844, 0.555, 22.0], [4.371, 4.058, 21.806], [0.664, 0.956, 17.736], [0.276, 7.252, 17.911], [6.376, 3.787, 19.115], [5.624, 4.062, 23.393], [6.493, 2.894, 16.44], [5.54, 6.104, 19.274], [6.771, 5.812, 23.823], [3.474, 2.307, 20.156], [1.846, 4.058, 22.004], [9.587, 9.311, 23.778], [7.274, 9.54, 18.323], [6.175, 0.968, 18.804], [1.533, 2.304, 23.818], [5.522, 9.055, 19.189], [5.624, 7.562, 23.391], [3.7, 3.703, 18.044], [7.602, 1.268, 13.906], [4.218, 7.588, 19.64], [7.305, 5.666, 18.455], [8.601, 0.604, 18.043], [2.963, 2.307, 22.286], [6.774, 2.314, 23.828], [7.096, 0.564, 22.012], [4.558, 4.224, 19.721], [6.771, 9.314, 23.824], [2.962, 5.81, 22.286], [4.459, 10.886, 19.658], [1.843, 7.558, 21.999], [8.214, 9.313, 22.305], [8.364, 9.452, 20.15], [0.621, 2.189, 20.036], [3.152, 5.752, 20.103], [4.37, 0.561, 21.805], [9.591, 2.304, 23.775], [9.622, 0.551, 21.819], [9.738, 7.585, 19.642], [7.508, 2.377, 18.183], [9.978, 9.044, 12.927], [3.29, 6.604, 15.276], [5.975, 2.02, 11.114], [1.733, 7.789, 14.026], [6.155, 10.216, 14.66], [4.741, 4.416, 11.003], [4.323, 2.589, 16.268], [0.949, 3.997, 18.352], [1.722, 9.258, 17.675], [4.507, 4.319, 15.349], [6.585, 6.517, 13.753], [6.471, 4.558, 15.006], [2.289, 2.398, 16.362], [9.872, 5.28, 16.023], [9.476, 2.408, 12.576], [8.419, 7.594, 13.254], [8.767, 4.113, 18.074], [7.268, 9.175, 13.133], [1.658, 5.523, 16.389], [8.492, 0.194, 11.788]]}, "run_times": ["melt and quench of 2 cells with the learned potential PET-MAD, 64 runs (164 atoms): 3,184 to 4,962 s each on 4 vCPUs (AMD EPYC, Intel Xeon).", "r²SCAN relaxation, 128 runs (164 atoms): 120 to 1,260 s each on 16 vCPUs (AMD EPYC, Intel Xeon).", "HSE06 single point, 4 runs (164 atoms): 461 to 1,024 s each on 16 vCPUs (AMD EPYC, Intel Xeon)."]}